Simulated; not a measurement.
{"material": "Fm-3m Rh(110) on P6₃/mmc AuSn(0001)", "family": "joints between two conductors", "design": {"substrate": "AuSn", "film": "Rh", "fit": 1}, "method": "One abrupt interface between two stoichiometric slabs in vacuum, at 0 K, with the film strained to the substrate. Indices are on the axes of each space group's standard setting. Each crystal was relaxed beforehand in r²SCAN+rVV10 in VASP. The learned potential PET-MAD ranked its faces and endings, and with D3 chose the arrangement, and but for magnetic metals and some other magnets set the film's thinning and inner displacements and each slab's far face, which DFT holds as they are. r²SCAN+rVV10 in our DFT code (PAW, 480 eV, dipole correction) relaxed up to 6 Å on each side of the interface, and the same atoms of each slab alone, for up to three pairs of endings. The values are those of the pair with the highest work of separation less the cost of its two cuts, which is the potential's less what the bare slabs gain in DFT.", "check_against_measurements": {"summary": "The works were compared with published values for 30 pairs. The 6 pairs of solid elements, whose values rest on estimated surface energies, were 0.27 J/m² off (root mean square), but the 24 of a metal on a carbide, nitride or boride, mostly measured as liquid drops and then raised by 28% (the median by which the solid metals' calculated surface energies exceed their liquids' measured surface tensions), were 1.3 J/m² too high on average, and their differences hardly beat predicting none (1.15 against 1.26 J/m²). The work functions of 41 faces, nearly all of elements, were 0.31 eV off, and 0.11 eV too low on average. Works between other compounds, and the distance, are unchecked. About a fifth of the library was added after this comparison: most of its magnets, ordered alloys and semimetals, every crystal of over 24 atoms, and those with Pr, Nd or a noble gas.", "properties": {"work of separation": {"bar": "missed, with an error in a change of 1.18 J/m², against a bar of 0.45 and 1.44 for predicting no change", "least_change_taken_as_resolved": "1.45 J/m²"}, "contact potential": {"bar": "missed, with an error in a change of 0.41 eV, against a bar of 0.30 and 0.82 for predicting no change", "least_change_taken_as_resolved": "0.45 eV"}}}, "warnings": ["Nothing tests how far the two crystals would react in time, or whether this interface could be grown. Other faces, endings or oxygen contents can give very different values."], "substrate": {"formula": "AuSn", "space_group": "P6_3/mmc", "lattice_lengths_A": [4.334, 4.334, 5.586], "face": "(0001)", "cells_in_the_ending": 1, "outer_planes_before_relaxing": "Sn, Au at 1.4 Å, Sn at 2.8 Å", "on_the_relaxed_bare_face": "each element's outermost atom lies at a depth of 0.0 Å for Sn and 1.3 Å for Au", "bare_work_function_eV": 4.33}, "film": {"formula": "Rh", "space_group": "Fm-3m", "lattice_lengths_A": [3.795, 3.795, 3.795], "face": "(110)", "cells_in_the_ending": 1, "outer_planes_before_relaxing": "Rh, Rh at 1.3 Å, Rh at 2.7 Å", "note": "The lattice lengths are the unstrained crystal's, and the bare levels the strained film's.", "bare_work_function_eV": 4.52}, "fit": "8 cells of Rh(110) on 5 of AuSn(0001), with [001] along [1-100], in 81.3 Å² and 122 atoms; the film is strained by +1.0% and −1.1% in the plane and +0.4% along its normal", "values": {"work_of_separation_J_per_m2": 3.54, "shortest_distance_across_A": 2.54, "contact_potential_eV": 0.19}, "standard_errors": {}, "definitions": {"work_of_separation_J_per_m2": "The energy to part the interface into two relaxed slabs, with the film still strained.", "shortest_distance_across_A": "The shortest distance between an atom of the substrate and one of the film.", "contact_potential_eV": "The film's work function less the substrate's, on the bare faces that join."}, "search": ["the learned potential PET-MAD, with D3's dispersion, relaxed 32 placings of 2 pairs of endings, and has a work of separation of 3.49 J/m² for this one", "AuSn ends, before relaxing and in one cell of its face, in Sn, Au at 1.4 Å, Sn at 2.8 Å"], "other_endings": ["in the same DFT with AuSn ending in Au, Sn at 1.4 Å, Au at 2.8 Å, which ranks 0.30 J/m² behind: contact potential +0.21 eV and work of separation 3.20 J/m², with a bare work function of 4.31 eV for AuSn and Rh–Au nearest across (its joined cell's furthest atom, of Au, moved 1.09 Å; less sure, for a rearranged bare slab)"], "bonding": "shortest distance across 2.54 Å (Rh–Sn, the film's atom first); contacts within 1.17 times their covalent radii and 0.7 Å of both atoms' shortest: Rh–Sn 30.7 per nm² at 2.54–3.03 Å, Rh–Au 9.8 per nm² at 2.82–3.16 Å", "structure": {"cell_A": [[0.0, 7.507, 0.0], [-10.836, -3.754, 0.0], [0.0, 0.0, 38.4]], "symbols": "Au Sn Au Sn Au Sn Au Sn Au Sn Au Sn Au Sn Au Sn Au Sn Au Sn Au Sn Au Sn Au Sn Au Sn Au Sn Au Sn Au Sn Au Sn Au Sn Au Sn Au Sn Au Sn Au Sn Au Sn Au Sn Rh Rh Rh Rh Rh Rh Rh Rh Rh Rh Rh Rh Rh Rh Rh Rh Rh Rh Rh Rh Rh Rh Rh Rh Rh Rh Rh Rh Rh Rh Rh Rh Rh Rh Rh Rh Rh Rh Rh Rh Rh Rh Rh Rh Rh Rh Rh Rh Rh Rh Rh Rh Rh Rh Rh Rh Rh Rh Rh Rh Rh Rh Rh Rh Rh Rh Rh Rh Rh Rh Rh Rh", "substrate_atoms": 50, "positions_from_the_learned_potential_A": [[-8.67, -0.01, 6.94], [-6.51, 1.24, 8.11], [-8.67, 0.0, 9.75], [-8.67, 2.5, 11.11], [-8.67, 0.0, 12.55], [-6.5, 1.25, 13.94], [-8.66, 0.0, 15.29], [-8.65, 2.54, 16.62], [-8.62, 0.03, 18.01], [-6.62, 1.36, 19.39], [-4.34, -0.01, 6.94], [-2.17, 1.24, 8.11], [-4.33, 0.0, 9.75], [-4.33, 2.5, 11.11], [-4.33, 0.0, 12.55], [-2.17, 1.25, 13.94], [-4.34, -0.0, 15.38], [-4.34, 2.52, 16.74], [-4.33, 0.12, 18.27], [-2.04, 1.36, 19.38], [-6.51, 3.74, 6.94], [-4.34, 5.0, 8.11], [-6.5, 3.76, 9.75], [-6.5, -1.25, 11.11], [-6.5, 3.75, 12.55], [-4.33, 5.0, 13.94], [-6.47, 3.74, 15.37], [-6.46, -1.26, 16.69], [-6.64, 3.9, 18.26], [-4.33, 5.08, 19.4], [-0.01, 7.5, 6.94], [-8.67, -2.51, 8.11], [-10.83, -3.75, 9.75], [-10.83, -1.25, 11.11], [0.0, 0.0, 12.55], [-8.67, -2.5, 13.94], [-0.02, 0.0, 15.28], [-0.01, 2.54, 16.62], [-0.04, 0.03, 18.0], [-8.99, -2.34, 19.5], [-2.17, 3.74, 6.94], [-0.0, 5.0, 8.11], [-2.16, 3.76, 9.75], [-2.16, 6.26, 11.11], [-2.17, 3.75, 12.55], [0.0, 5.0, 13.94], [-2.2, 3.75, 15.37], [-2.21, 6.25, 16.68], [-2.01, 3.91, 18.26], [-10.5, 1.41, 19.52], [-2.96, 3.29, 31.46], [-4.32, 5.17, 30.25], [-5.67, 3.3, 28.89], [-4.32, 5.17, 27.52], [-2.97, 3.3, 26.23], [-4.32, 5.17, 24.91], [-2.96, 3.31, 23.53], [-4.32, 5.15, 22.28], [-2.95, 3.34, 20.89], [-2.96, -0.46, 31.46], [-4.32, 1.42, 30.25], [-5.67, -0.46, 28.89], [-4.32, 1.42, 27.52], [-2.97, -0.46, 26.23], [-4.32, 1.42, 24.87], [-2.97, -0.48, 23.53], [-4.32, 1.43, 22.17], [-2.99, -0.52, 20.88], [-5.67, 3.29, 31.46], [-7.03, -2.33, 30.25], [-8.38, 3.3, 28.89], [-7.03, -2.33, 27.52], [-5.68, 3.3, 26.23], [-7.04, -2.33, 24.87], [-5.68, 3.31, 23.53], [-7.06, -2.32, 22.15], [-5.68, 3.34, 20.89], [-5.67, -0.46, 31.46], [-7.03, 1.42, 30.25], [-8.38, -0.46, 28.89], [-7.03, 1.42, 27.52], [-5.68, -0.46, 26.23], [-7.03, 1.42, 24.91], [-5.67, -0.48, 23.53], [-6.96, 1.41, 22.29], [-5.64, -0.52, 20.88], [-8.38, 3.29, 31.46], [-9.74, -2.33, 30.25], [-0.26, 7.05, 28.89], [-9.74, -2.33, 27.52], [-8.38, 3.3, 26.23], [-9.73, -2.33, 24.9], [-8.38, 3.28, 23.5], [-9.67, -2.32, 22.26], [-8.36, 3.02, 20.75], [-8.38, -0.46, 31.46], [-9.74, 1.42, 30.25], [-0.26, 3.3, 28.89], [-9.74, 1.42, 27.52], [-8.38, -0.46, 26.23], [-9.75, 1.42, 24.9], [-8.38, -0.43, 23.49], [-9.8, 1.44, 22.25], [-8.39, -0.2, 20.78], [-0.25, 7.05, 31.46], [-1.61, 1.42, 30.25], [-2.96, -0.46, 28.89], [-1.61, 1.42, 27.52], [-0.26, 7.05, 26.23], [-1.62, 1.42, 24.91], [-0.26, 7.07, 23.49], [-1.69, 1.41, 22.29], [-0.25, 7.33, 20.77], [-0.25, 3.29, 31.46], [-1.61, 5.17, 30.25], [-2.96, 3.3, 28.89], [-1.61, 5.17, 27.52], [-0.26, 3.3, 26.23], [-1.6, 5.17, 24.87], [-0.26, 3.28, 23.5], [-1.57, 5.18, 22.16], [-0.28, 3.0, 20.74]], "relaxed_positions_A": [[-8.67, -0.01, 6.94], [-6.51, 1.24, 8.11], [-8.67, 0.0, 9.75], [-8.67, 2.5, 11.11], [-8.67, 0.0, 12.55], [-6.5, 1.25, 13.94], [-8.67, -0.05, 15.3], [-8.66, 2.51, 16.63], [-8.57, 0.03, 18.01], [-6.63, 1.39, 19.44], [-4.34, -0.01, 6.94], [-2.17, 1.24, 8.11], [-4.33, 0.0, 9.75], [-4.33, 2.5, 11.11], [-4.33, 0.0, 12.55], [-2.17, 1.25, 13.94], [-4.35, -0.04, 15.4], [-4.35, 2.49, 16.77], [-4.31, 0.13, 18.3], [-2.01, 1.4, 19.43], [-6.51, 3.74, 6.94], [-4.34, 5.0, 8.11], [-6.5, 3.76, 9.75], [-6.5, -1.25, 11.11], [-6.5, 3.75, 12.55], [-4.33, 5.0, 13.94], [-6.48, 3.71, 15.39], [-6.46, -1.29, 16.71], [-6.62, 3.89, 18.27], [-4.31, 5.11, 19.44], [-0.01, 7.5, 6.94], [-8.67, -2.51, 8.11], [-10.83, -3.75, 9.75], [-10.83, -1.25, 11.11], [0.0, 0.0, 12.55], [-8.67, -2.5, 13.94], [-0.02, -0.04, 15.3], [-0.02, 2.52, 16.63], [-0.07, 0.03, 18.0], [-9.07, -2.33, 19.47], [-2.17, 3.74, 6.94], [-0.0, 5.0, 8.11], [-2.16, 3.76, 9.75], [-2.16, 6.26, 11.11], [-2.17, 3.75, 12.55], [0.0, 5.0, 13.94], [-2.23, 3.71, 15.4], [-2.22, 6.22, 16.71], [-1.97, 3.91, 18.28], [-10.4, 1.44, 19.49], [-2.96, 3.32, 31.49], [-4.31, 5.2, 30.28], [-5.67, 3.32, 28.92], [-4.31, 5.2, 27.54], [-2.96, 3.32, 26.25], [-4.32, 5.2, 24.93], [-2.96, 3.34, 23.56], [-4.32, 5.18, 22.29], [-2.96, 3.36, 20.91], [-2.96, -0.44, 31.49], [-4.31, 1.44, 30.28], [-5.67, -0.43, 28.92], [-4.31, 1.44, 27.54], [-2.96, -0.44, 26.25], [-4.31, 1.44, 24.9], [-2.96, -0.45, 23.55], [-4.31, 1.45, 22.21], [-3.0, -0.48, 20.91], [-5.66, 3.32, 31.49], [-7.02, -2.31, 30.28], [-8.38, 3.32, 28.92], [-7.02, -2.31, 27.54], [-5.67, 3.32, 26.25], [-7.04, -2.31, 24.9], [-5.67, 3.33, 23.55], [-7.05, -2.3, 22.2], [-5.67, 3.35, 20.91], [-5.66, -0.44, 31.49], [-7.02, 1.44, 30.28], [-8.38, -0.43, 28.92], [-7.02, 1.44, 27.54], [-5.67, -0.44, 26.25], [-7.02, 1.44, 24.92], [-5.67, -0.45, 23.56], [-6.97, 1.43, 22.29], [-5.63, -0.48, 20.91], [-8.37, 3.32, 31.49], [-9.73, -2.31, 30.28], [-0.25, 7.07, 28.92], [-9.73, -2.31, 27.54], [-8.38, 3.32, 26.25], [-9.73, -2.31, 24.92], [-8.38, 3.3, 23.53], [-9.68, -2.3, 22.25], [-8.32, 3.17, 20.84], [-8.37, -0.44, 31.49], [-9.73, 1.44, 30.28], [-0.25, 3.32, 28.92], [-9.73, 1.44, 27.54], [-8.38, -0.44, 26.25], [-9.74, 1.44, 24.92], [-8.38, -0.41, 23.51], [-9.78, 1.46, 22.25], [-8.37, -0.26, 20.81], [-0.25, 7.07, 31.49], [-1.6, 1.44, 30.28], [-2.96, -0.43, 28.92], [-1.61, 1.44, 27.54], [-0.25, 7.07, 26.25], [-1.61, 1.44, 24.92], [-0.25, 7.1, 23.51], [-1.67, 1.44, 22.29], [-0.26, 7.27, 20.8], [-0.25, 3.32, 31.49], [-1.6, 5.2, 30.28], [-2.96, 3.32, 28.92], [-1.61, 5.2, 27.54], [-0.25, 3.32, 26.25], [-1.59, 5.2, 24.9], [-0.25, 3.3, 23.53], [-1.57, 5.21, 22.19], [-0.3, 3.16, 20.84]], "largest_force_eV_per_A": 0.028}, "run_times": ["structure search with the learned potential PET-MAD and D3 (122 atoms): 184 s on 16 vCPUs (AMD EPYC).", "r²SCAN+rVV10 relaxation of a slab in our DFT code, 5 runs (50 to 122 atoms): 43 to 342 s each on 16 vCPUs (AMD EPYC, Intel Xeon).", "r²SCAN+rVV10 single point of a slab in our DFT code, 2 runs (122 atoms): 274 to 280 s each on 60 vCPUs (AMD EPYC, Intel Xeon).", "r²SCAN+rVV10 single point of a slab in our DFT code, 3 runs (50 to 72 atoms): 109 to 199 s each on 16 vCPUs (AMD EPYC)."]}